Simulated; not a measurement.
{"formula": "LuCu2O4", "space_group": "I4_1/a", "property": "magnetic ground state among collinear orders", "method": {"name": "r²SCAN", "program": "dft", "known_error": "On insulators without a U in our tests, it told rightly whether a magnet has a net moment or is an antiferromagnet in 124 of 135, missed measured ordered moments by 0.4 μB on average, and gave an order to 9 of 22 that really have none. Its competing phases and elements may have used one too. Put on one zero, their energies agreed within 0.13 meV per atom in nine of ten, but about one magnetic run in fifty ended in another state."}, "notes": ["The moments are spins alone, and a site's is that within a sphere whose radius is about 0.4 of its atom's shortest bond."], "caution": "Some of these results are doubtful; see the notes after them.", "structure": {"origin_choice": 2, "cell": {"a": 5.569, "c": 9.492}, "sites": [["Lu", "4a", 0, 0.25, 0.125], ["Cu", "8d", 0, 0, 0.5], ["O", "16f", 0.1486, 0.0455, 0.3224]], "relaxed_in": "r²SCAN", "starting_structure": "a calculated one from the Materials Project"}, "values": {"magnetic_order": "antiferromagnetic", "kind_of_order_is_decided_in_this_method": true, "net_moment_μB_per_formula_unit": 0.0, "site_moments_μB": {"Cu": [0.57, -0.57, 0.02, -0.02], "O": [0.07, -0.07]}, "list_of_orders_from_another_structure_or_filling": [{"order": "parallel spins", "energy_meV_per_magnetic_atom": 0}, {"order": "spins opposed in half of the Cu–Cu pairs at 2.78 Å and 1/4 at 3.08 Å", "energy_meV_per_magnetic_atom": 26}, {"order": "the ground state's order (spins opposed in all of the Cu–Cu pairs at 2.78 Å)", "energy_meV_per_magnetic_atom": 31}, {"order": "spins opposed in all of the Cu–Cu pairs at 2.78 Å and half at 3.08 Å", "energy_meV_per_magnetic_atom": 45}]}, "ground_state": {"method": "r²SCAN", "program": "dft", "energy_above_hull_meV_per_atom": 0}, "notes_on_the_results": {"notes": ["By their coarse meshes of k-points, the list's energies can be several meV off.", "The runs in the list of orders had another structure, spin state or filling of the orbitals than the ground state, so their energies don't measure the coupling of its spins.", "Spins are opposed in all of the Cu–Cu pairs at 2.78 Å. The spins form alternating (101) layers, 2.4 Å apart.", "This is the lowest state found from nine collinear starts. The list's distances and energies, per magnetic atom, are from rougher runs with fewer k-points, on the structure to which parallel spins first relaxed. With the two compared states relaxed and with the full k-points, this state lies 5.2 meV per magnetic atom below parallel spins. The list leaves out further states, from +60 up. The atoms that count as magnetic here are half of the Cu.", "Parallel spins gain 26 meV per magnetic atom when they are relaxed from this order's own structure. The comparison of the orders is with that state, on a finer k-mesh than the other final runs', on whose own mesh it lies 5.2 meV per magnetic atom above this one.", "In its magnetic order, a distortion strains the crystal by up to 1.8% and shifts atoms by up to 0.05 Å, which is averaged out in the structure that is given. Before that averaging, half of Cu has 4 O (2 at 1.83 and 2 at 1.86 Å) and half has 4 O (2 at 1.91 and 2 at 1.94 Å).", "Without a U, the gap in r²SCAN of a compound with moments on an open d shell can be several times too narrow."]}}